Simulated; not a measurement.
{"formula": "C10H10AgN3O5", "space_group": "P-1", "property": "orbital make-up of the electronic states", "method": {"name": "r²SCAN+rVV10, with Löwdin's projections of the states", "program": "our DFT code", "known_error": "In our tests on 61 crystals, our DFT code and VASP agreed within 0.05 eV on a centre and 1 point on a share nine times in ten, but another choice of orbitals often changes a share by 10 to 60% of itself, and typically moves a centre by 0.1 eV, or by 0.3 for an early metal's d and 0.7 for a metal's p."}, "notes": ["Our DFT code projects the states on free atoms' orbitals, made orthogonal by Löwdin's method, and our own script averages over energy, so counts and shares are approximate.", "A shell's centre is the mean energy of the middle 80% of its filled states, over all its element's atoms, and its marks are the means around their 10% and 90% points. Its count includes its share of the bonds, so a formally empty shell has one too.", "Energies are from the valence-band top, and states are counted down to −12 eV. A shell may have gaps between its marks, so its centre is a mean and needn't be a level. Weight in a distant band can pull a mark far out, and the centre too.", "The shares of the highest filled and the lowest empty state are means over any states that are degenerate with them. Those within 0.3 eV can differ, since a flatter band nearby can outweigh that state.", "The rest of the states lies in shells that aren't named, such as most elements' outer s, or in no orbital, as between the atoms. Most metals' empty p shells aren't projected on, so their neighbours' counts and shares take in part of that weight.", "The remaining notes are on the crystal's structure and ground state.", "r²SCAN+rVV10 puts Cu's and Ag's filled d levels too high, so such a compound's gap is typically 0.6 to 1.1 eV too narrow, and can close."], "caution": "Some of these results are doubtful; see the notes after them.", "values": {"filled_shells": {"Ag 4d": {"electrons_per_atom": 9.8, "centre_eV": -1.94, "lower_mark_eV": -3.6, "upper_mark_eV": -0.7}, "C 2p": {"electrons_per_atom": 2.8, "centre_eV": -5.45, "lower_mark_eV": -10.4, "upper_mark_eV": -1.2}, "O 2p": {"electrons_per_atom": 4.6, "centre_eV": -4.4, "lower_mark_eV": -9.3, "upper_mark_eV": -1.3}, "N 2p": {"electrons_per_atom": 3.0, "centre_eV": -5.81, "lower_mark_eV": -9.7, "upper_mark_eV": -1.6}, "H 1s": {"electrons_per_atom": 0.6, "centre_eV": -6.67, "lower_mark_eV": -10.9, "upper_mark_eV": -3.8}}, "shares_within_0.3_eV_of_the_valence_band_top_percent": {"Ag 4d": 42, "N 2p": 16, "C 2p": 14, "O 2p": 9, "H 1s": 2, "the rest": 17}, "shares_within_0.3_eV_of_the_conduction_band_bottom_percent": {"C 2p": 48, "N 2p": 29, "O 2p": 15, "Ag 4d": 1, "H 1s": 1, "the rest": 7}, "shares_of_the_highest_filled_state_percent": {"Ag 4d": 39, "C 2p": 17, "N 2p": 15, "O 2p": 11, "H 1s": 1, "the rest": 16}, "shares_of_the_lowest_empty_state_percent": {"C 2p": 63, "N 2p": 26, "O 2p": 2, "Ag 4d": 1, "the rest": 8}}, "structure": {"cell": {"a": 8.049, "b": 8.308, "c": 10.4, "alpha": 70.72, "beta": 75.84, "gamma": 59.77}, "sites": [["Ag", "2i", 0.1179, 0.4202, 0.2988], ["C", "2i", 0.0177, 0.7463, 0.0314], ["C", "2i", 0.0859, 0.1303, 0.0802], ["C", "2i", 0.1936, 0.3854, 0.889], ["C", "2i", 0.204, 0.0257, 0.487], ["C", "2i", 0.2485, 0.136, 0.0967], ["C", "2i", 0.2572, 0.8715, 0.6023], ["C", "2i", 0.2737, 0.2023, 0.5776], ["C", "2i", 0.3052, 0.2649, 0.9987], ["C", "2i", 0.3184, 0.8885, 0.7094], ["C", "2i", 0.3252, 0.0562, 0.6963], ["O", "2i", 0.2122, 0.6323, 0.3979], ["O", "2i", 0.2499, 0.709, 0.6153], ["O", "2i", 0.3788, 0.5638, 0.208], ["O", "2i", 0.4343, 0.7231, 0.3071], ["O", "2i", 0.4614, 0.2729, 0.0136], ["N", "2i", 0.036, 0.3795, 0.875], ["N", "2i", 0.214, 0.1864, 0.475], ["N", "2i", 0.3439, 0.6407, 0.3044], ["H", "2i", 0.0382, 0.0308, 0.154], ["H", "2i", 0.1465, 0.7446, 0.0476], ["H", "2i", 0.1543, 0.0183, 0.4023], ["H", "2i", 0.2326, 0.4882, 0.811], ["H", "2i", 0.2294, 0.7002, 0.528], ["H", "2i", 0.2818, 0.3336, 0.5626], ["H", "2i", 0.3333, 0.0395, 0.182], ["H", "2i", 0.3631, 0.7702, 0.7994], ["H", "2i", 0.3712, 0.0742, 0.7777], ["H", "2i", 0.5031, 0.3467, 0.9277]], "relaxed_in": "r²SCAN+rVV10", "starting_structure": "a measured one from the Crystallography Open Database"}, "ground_state": {"method": "r²SCAN+rVV10", "program": "our DFT code", "energy_above_hull_meV_per_atom": 372, "magnetic_order": "none"}, "notes_on_the_results": {"notes": ["What a shell has below the lowest energy that is counted, as in the 2s bands of N, O and F, is left out, so its count can be short. That limit may run through a band here, so the marks and centres of C 2p and H 1s may depend on it."]}, "run_times": {"this_property": ["Our DFT code, r²SCAN+rVV10 single point with density of states (58 atoms, 48 k-points, 432-point k-mesh for the density of states): 2.5 min on 16 vCPUs (Intel Xeon)."]}}